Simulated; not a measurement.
{"formula": "Ti2FeCoSb2", "space_group": "P-4m2", "property": "altermagnetism and spin splitting", "method": {"name": "r²SCAN", "program": "dft", "known_error": "Its classing of a given order agreed with a second analysis for all 137 antiferromagnets in our tests, so it is as sure as the calculated order and structure."}, "notes": ["The values leave out spin–orbit coupling.", "The remaining notes are on the crystal's structure and ground state.", "r²SCAN puts the magnetic metals Cr, Fe and Co too low in energy beside many of their compounds, so one that has been made can seem unstable, most of all where that element is among its competing phases.", "r²SCAN can give a metal moments that are too large, or that the real one lacks, and can choose the wrong order."], "structure": {"cell": {"a": 4.178, "c": 5.93}, "sites": [["Ti", "2g", 0, 0.5, 0.2562], ["Fe", "1a", 0, 0, 0], ["Co", "1c", 0.5, 0.5, 0.5], ["Sb", "2g", 0, 0.5, 0.7517]], "relaxed_in": "r²SCAN", "starting_structure": "a calculated one from the Open Quantum Materials Database"}, "values": {"is_altermagnet": false, "largest_spin_moment_within_a_sphere_μB": 1.84}, "ground_state": {"method": "r²SCAN", "program": "dft", "energy_above_hull_meV_per_atom": 28, "magnetic_order": "antiferromagnetic"}, "notes_on_the_results": {"notes": ["In the calculated order, spins are parallel out to 5.91 Å, and opposed in all of the Fe–Fe pairs at 5.93 Å and in all at 7.25 Å. The real crystal's pattern can be another.", "It isn't an altermagnet, since a translation takes one spin's atoms to the other's, which makes the two spins' bands the same at every k-point. None of the orders that were searched is one."]}}